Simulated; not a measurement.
{"formula": "SrS", "space_group": "Fm-3m", "property": "relaxed structure and ground state", "method": {"name": "vdW-DF2", "program": "VASP 6.6.1", "in_general": "The crystal is relaxed with density functional theory in VASP, a plane-wave PAW code, using vdW-DF2, a nonlocal van der Waals functional, with spin. DFT starts from a learned potential's guess (PET-MAD or PET-OMat) where that lies near the starting structure, and from the starting structure too where the guess goes far. A few collinear magnetic orders are tried wherever a moment survives, and the relaxation keeps the starting symmetry unless such an order lowers it. All this is at 0 K, for perfectly ordered crystals, without zero-point energy, spin–orbit coupling or a Hubbard U. VASP gives the energies, forces and stresses, and our own optimiser moves the atoms and the cell, with the stress corrected for the finite cutoff."}, "structure": {"cell": {"a": 6.144}, "sites": [["Sr", "4a", 0, 0, 0], ["S", "4b", 0.5, 0.5, 0.5]], "relaxed_in": "vdW-DF2", "starting_structure": "a measured one from the Crystallography Open Database", "before_relaxation": {"space_group": "Fm-3m", "cell": {"a": 6.019}, "sites": [["Sr", "4a", 0, 0, 0], ["S", "4b", 0.5, 0.5, 0.5]]}}, "values": {"volume_Å3_per_atom": 29.0, "density_g_per_cm3": 3.43, "formation_energy_eV_per_atom": -2.422, "band_gap_eV": 2.66, "least_direct_gap_eV": 3.1, "magnetic_order": "none"}, "measured": ["Measured at an unlisted temperature: a = 6.019 Å (Rutt et al., Chemical Communications, 2006; COD 7101265). The relaxed volume is 6.4% larger."], "notes_on_the_results": {"notes": ["Relaxed SrS: space group Fm-3m, 2 atoms in the primitive cell, 29.00 Å³ per atom, 3.43 g/cm³", "Neighbours: Sr has 6 S at 3.07 Å [SrS₆ octahedron]. S has 6 Sr at 3.07 Å.", "Formation energy: −2.422 eV per atom, from fcc Sr (space group Fm-3m) and orthorhombic S₈ (space group Fddd).", "Magnetism: no moments survive from a start with parallel spins.", "Band gap (vdW-DF2): 2.66 eV, indirect, from Γ to X. The least direct gap is 3.10 eV, at X."]}, "run_times": {"this_calculation": ["VASP, vdW-DF2 single point, 2 runs (2 atoms): 12 s (7×7×7 k-mesh) and 15 s (4×4×4 k-mesh, spin-polarised, light settings) on 16 vCPUs.", "The learned potential PET-OMat, finite-difference Hessian to precondition DFT's relaxation (2 atoms): 8 s on 4 vCPUs (AMD EPYC).", "VASP, vdW-DF2 relaxation (2 atoms, 4×4×4 k-mesh, 3 steps): 30 s on 16 vCPUs (Intel Xeon).", "VASP, vdW-DF2 single point with band energies (2 atoms, 6×6×6 k-mesh, bands at 52 k-points): 18 s on 16 vCPUs (AMD EPYC).", "Together these used 21 vCPU-minutes."]}}